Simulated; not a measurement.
{"formula": "TaNi2Rh", "space_group": "Amm2", "property": "plasma frequency and Fermi velocity", "method": {"name": "r²SCAN", "program": "The DFT code and BoltzTraP2 26.3.1", "known_error": "In our tests on 28 metals, its plasma frequencies missed the measured ones by 13% in the median and were mostly too high, most of all in the magnets Fe and FeSn, at 1.7 and 2.6 times the measured."}, "notes": ["BoltzTraP2 interpolated the bands from 869 irreducible k-points. The sums over the Fermi surface are at 300 K, without spin–orbit coupling. The plasma frequency is Drude's, unscreened. All electrons are taken to have one mean free path λ, which isn't calculated. Correlations that make electrons heavier are left out."], "values": {"plasma_frequency_eV": 2.0, "rms_fermi_velocity_1e5_m_per_s": 2.39, "resistivity_times_mean_free_path_1e-16_ohm_m2": 45.0, "lowest_plasma_frequency_eV": 1.97, "highest_plasma_frequency_eV": 2.06, "resistivity_times_mean_free_path_along_best_axis_1e-16_ohm_m2": 33.6, "resistivity_times_mean_free_path_along_worst_axis_1e-16_ohm_m2": 57.8}, "structure": {"cell": {"a": 4.243, "b": 5.354, "c": 9.075}, "sites": [["Ta", "2a", 0, 0, 0], ["Ta", "2b", 0.5, 0, 0.3305], ["Ni", "2a", 0, 0, 0.5023], ["Ni", "2b", 0.5, 0, 0.8297], ["Ni", "4d", 0, 0.2395, 0.7534], ["Rh", "4e", 0.5, 0.2417, 0.5861]], "relaxed_in": "r²SCAN", "starting_structure": "a calculated one, made by putting other elements into a structure from the Materials Project or the Crystallography Open Database and relaxing it with the learned potential PET-OMat"}, "ground_state": {"method": "r²SCAN", "program": "dft", "energy_above_hull_meV_per_atom": 8, "magnetic_order": "none"}, "notes_on_the_results": {"notes": ["The plasma frequency is 2.06 eV along b, 1.97 along a and 1.97 along c, with a root mean square of 2.00. On their own k-mesh, these sums have 0.34 states per eV and atom at the Fermi level.", "The resistivity times λ is 33.6 × 10⁻¹⁶ Ω m² along a, 51.2 along b and 57.8 along c, with a harmonic mean of 45.0."]}, "run_times": {"this_property": ["r²SCAN single point with band energies (8 atoms, 420 k-points, bands at 135 k-points): 29 s on 4 vCPUs (AMD EPYC).", "r²SCAN single point with band energies, 4 runs (8 atoms, 420 k-points): from 16 s (bands at 325 k-points) to 28 s (bands at 869 k-points) on 16 vCPUs (AMD EPYC), summing to 78 s.", "BoltzTraP2, band interpolation and Boltzmann transport, 3 runs (8 atoms, 7 bands): from 7 s (135 irreducible k-points) to 8 s (869 irreducible k-points) on 4 vCPUs, summing to 22 s.", "Together these used 24 vCPU-minutes."]}}